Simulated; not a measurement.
{"material": "Fm-3m TaN(100) on P2₁3 RhSi(100)", "family": "joints between two conductors", "design": {"substrate": "RhSi", "film": "TaN Fm-3m", "fit": 1}, "method": "One abrupt interface between two stoichiometric slabs in vacuum, at 0 K, with the film strained to the substrate. Indices are on the axes of each space group's standard setting. Each crystal was relaxed beforehand in r²SCAN+rVV10 in VASP. The learned potential PET-MAD ranked its faces and endings, and with D3 chose the arrangement, and but for magnetic metals and some other magnets set the film's thinning and inner displacements and each slab's far face, which DFT holds as they are. r²SCAN+rVV10 in our DFT code (PAW, 480 eV, dipole correction) relaxed up to 6 Å on each side of the interface, and the same atoms of each slab alone, for up to three pairs of endings. The values are those of the pair with the highest work of separation less the cost of its two cuts, which is the potential's less what the bare slabs gain in DFT.", "check_against_measurements": {"summary": "The works were compared with published values for 30 pairs. The 6 pairs of solid elements, whose values rest on estimated surface energies, were 0.27 J/m² off (root mean square), but the 24 of a metal on a carbide, nitride or boride, mostly measured as liquid drops and then raised by 28% (the median by which the solid metals' calculated surface energies exceed their liquids' measured surface tensions), were 1.3 J/m² too high on average, and their differences hardly beat predicting none (1.15 against 1.26 J/m²). The work functions of 41 faces, nearly all of elements, were 0.31 eV off, and 0.11 eV too low on average. Works between other compounds, and the distance, are unchecked. About a fifth of the library was added after this comparison: most of its magnets, ordered alloys and semimetals, every crystal of over 24 atoms, and those with Pr, Nd or a noble gas.", "properties": {"work of separation": {"bar": "missed, with an error in a change of 1.18 J/m², against a bar of 0.45 and 1.44 for predicting no change", "least_change_taken_as_resolved": "1.45 J/m²"}, "contact potential": {"bar": "missed, with an error in a change of 0.41 eV, against a bar of 0.30 and 0.82 for predicting no change", "least_change_taken_as_resolved": "0.45 eV"}}}, "warnings": ["Nothing tests how far the two crystals would react in time, or whether this interface could be grown. Other faces, endings or oxygen contents can give very different values."], "substrate": {"formula": "RhSi", "space_group": "P2_13", "lattice_lengths_A": [4.678, 4.678, 4.678], "face": "(100)", "cells_in_the_ending": 1, "outer_planes_before_relaxing": "RhSi, RhSi at 0.9 Å, RhSi at 2.3 Å", "on_the_relaxed_bare_face": "each element's outermost atom lies at a depth of 0.0 Å for Rh and 0.0 Å for Si", "bare_work_function_eV": 4.6}, "film": {"formula": "TaN", "space_group": "Fm-3m", "lattice_lengths_A": [4.389, 4.389, 4.389], "face": "(100)", "cells_in_the_ending": 1, "outer_planes_before_relaxing": "TaN, TaN at 2.2 Å", "on_the_relaxed_bare_face": "each element's outermost atom lies at a depth of 0.0 Å for N and 0.4 Å for Ta", "note": "The lattice lengths are the unstrained crystal's, and the bare levels the strained film's.", "bare_work_function_eV": 3.14}, "fit": "9 cells of TaN(100) on 4 of RhSi(100), with [01-1] along [010], in 87.5 Å² and 188 atoms; the film is strained by +0.5% and +0.5% in the plane and +0.1% along its normal", "values": {"work_of_separation_J_per_m2": 2.37, "shortest_distance_across_A": 2.52, "contact_potential_eV": -1.45}, "standard_errors": {}, "definitions": {"work_of_separation_J_per_m2": "The energy to part the interface into two relaxed slabs, with the film still strained.", "shortest_distance_across_A": "The shortest distance between an atom of the substrate and one of the film.", "contact_potential_eV": "The film's work function less the substrate's, on the bare faces that join."}, "search": ["the learned potential PET-MAD, with D3's dispersion, relaxed 32 placings, and has a work of separation of 2.22 J/m² for this one", "RhSi ends, before relaxing and in one cell of its face, in RhSi, RhSi at 0.9 Å, RhSi at 2.3 Å", "TaN ends, before relaxing and in one cell of its face, in TaN, TaN at 2.2 Å"], "other_endings": [], "bonding": "shortest distance across 2.52 Å (N–Rh, the film's atom first); contacts within 1.17 times their covalent radii and 0.7 Å of both atoms' shortest: Ta–Si 10.3 per nm² at 2.54–2.94 Å, Ta–Rh 16.0 per nm² at 2.57–3.46 Å", "structure": {"cell_A": [[9.355, 0.0, 0.0], [0.0, 9.355, 0.0], [0.0, 0.0, 38.4]], "symbols": "Rh Si Si Rh Rh Si Si Rh Rh Si Si Rh Rh Si Si Rh Rh Si Si Rh Rh Si Si Rh Rh Si Si Rh Rh Si Si Rh Rh Si Si Rh Rh Si Si Rh Rh Si Si Rh Rh Si Si Rh Rh Si Si Rh Rh Si Si Rh Rh Si Si Rh Rh Si Si Rh Rh Si Si Rh Rh Si Si Rh Rh Si Si Rh Rh Si Si Rh Ta N Ta N Ta N Ta N Ta N Ta N Ta N Ta N Ta N Ta N Ta N Ta N Ta N Ta N Ta N Ta N Ta N Ta N Ta N Ta N Ta N Ta N Ta N Ta N Ta N Ta N Ta N Ta N Ta N Ta N Ta N Ta N Ta N Ta N Ta N Ta N Ta N Ta N Ta N Ta N Ta N Ta N Ta N Ta N Ta N Ta N Ta N Ta N Ta N Ta N Ta N Ta N Ta N Ta N", "substrate_atoms": 80, "positions_from_the_learned_potential_A": [[1.88, 2.72, 7.38], [4.17, 1.92, 7.36], [1.93, 0.41, 8.03], [4.24, 4.27, 8.16], [0.42, 1.89, 9.63], [2.77, 2.77, 9.58], [0.43, 4.25, 10.43], [2.77, 0.45, 10.47], [1.89, 2.8, 11.9], [4.24, 1.91, 11.92], [1.9, 0.44, 12.77], [4.22, 4.22, 12.78], [0.45, 1.88, 14.22], [2.77, 2.76, 14.26], [0.46, 4.22, 15.07], [2.8, 0.46, 15.09], [1.87, 2.73, 16.57], [4.21, 1.88, 16.73], [1.87, 0.38, 17.39], [4.19, 4.19, 17.35], [1.88, 7.4, 7.38], [4.17, 6.6, 7.36], [1.93, 5.09, 8.03], [4.24, 8.95, 8.16], [0.42, 6.57, 9.63], [2.77, 7.45, 9.58], [0.43, 8.93, 10.43], [2.77, 5.13, 10.47], [1.89, 7.47, 11.9], [4.24, 6.59, 11.92], [1.9, 5.11, 12.76], [4.22, 8.89, 12.79], [0.45, 6.55, 14.21], [2.77, 7.44, 14.25], [0.45, 8.91, 15.08], [2.79, 5.13, 15.09], [1.85, 7.45, 16.51], [4.24, 6.58, 16.73], [1.87, 5.07, 17.34], [4.24, 8.94, 17.4], [6.56, 2.72, 7.38], [8.84, 1.92, 7.36], [6.61, 0.41, 8.03], [8.92, 4.27, 8.16], [5.1, 1.89, 9.63], [7.45, 2.77, 9.58], [5.11, 4.25, 10.43], [7.45, 0.45, 10.47], [6.57, 2.8, 11.9], [8.92, 1.91, 11.92], [6.58, 0.43, 12.75], [8.9, 4.22, 12.78], [5.13, 1.87, 14.19], [7.46, 2.78, 14.22], [5.12, 4.23, 15.04], [7.47, 0.45, 15.07], [6.51, 2.8, 16.51], [8.94, 1.88, 16.73], [6.5, 0.53, 17.23], [8.88, 4.2, 17.33], [6.56, 7.4, 7.38], [8.84, 6.6, 7.36], [6.61, 5.09, 8.03], [8.92, 8.95, 8.16], [5.1, 6.57, 9.63], [7.45, 7.45, 9.58], [5.11, 8.93, 10.43], [7.45, 5.13, 10.47], [6.57, 7.47, 11.9], [8.92, 6.59, 11.92], [6.58, 5.11, 12.75], [8.91, 8.89, 12.79], [5.12, 6.56, 14.2], [7.44, 7.46, 14.24], [5.12, 8.91, 15.07], [7.46, 5.15, 15.08], [6.52, 7.47, 16.55], [8.86, 6.58, 16.67], [6.5, 5.16, 17.32], [8.87, 8.93, 17.37], [7.96, 1.7, 30.68], [6.41, 3.27, 31.04], [6.48, 3.29, 28.76], [8.04, 1.73, 28.51], [7.96, 1.72, 26.31], [6.39, 3.28, 26.51], [6.67, 3.29, 24.24], [8.17, 1.66, 24.18], [8.01, 1.88, 22.0], [6.43, 3.32, 21.99], [6.5, 3.46, 19.29], [8.03, 1.82, 19.91], [1.73, 1.7, 30.68], [0.17, 3.27, 31.04], [0.25, 3.29, 28.76], [1.81, 1.73, 28.51], [1.72, 1.72, 26.31], [0.16, 3.28, 26.51], [0.18, 3.47, 24.22], [1.74, 2.01, 24.18], [1.88, 1.63, 22.04], [0.33, 3.23, 21.93], [0.23, 3.32, 19.66], [1.81, 1.87, 19.93], [4.85, 1.7, 30.68], [3.29, 3.27, 31.04], [3.36, 3.29, 28.76], [4.92, 1.73, 28.51], [4.84, 1.72, 26.31], [3.27, 3.28, 26.51], [3.52, 3.28, 24.22], [5.12, 1.7, 24.18], [4.81, 1.79, 22.01], [3.28, 3.37, 21.93], [3.42, 3.28, 19.69], [4.99, 1.82, 19.9], [7.96, 7.94, 30.68], [6.41, 0.15, 31.04], [6.48, 0.17, 28.76], [8.04, 7.97, 28.51], [7.96, 7.96, 26.31], [6.39, 0.17, 26.51], [6.59, 0.09, 24.24], [8.27, 7.98, 24.19], [7.94, 7.97, 22.05], [6.46, 0.29, 21.95], [6.49, 9.35, 19.68], [8.16, 7.91, 19.95], [1.73, 7.94, 30.68], [0.17, 0.15, 31.04], [0.25, 0.17, 28.76], [1.81, 7.97, 28.51], [1.72, 7.96, 26.31], [0.16, 0.17, 26.51], [0.46, 0.2, 24.24], [1.94, 7.9, 24.17], [1.8, 8.05, 21.98], [0.14, 0.2, 22.02], [0.41, 0.16, 19.81], [1.84, 7.79, 19.89], [4.85, 7.94, 30.68], [3.29, 0.15, 31.04], [3.36, 0.17, 28.76], [4.92, 7.97, 28.51], [4.84, 7.96, 26.31], [3.27, 0.17, 26.51], [3.29, 0.37, 24.23], [4.8, 8.19, 24.21], [5.03, 7.88, 22.08], [3.48, 0.06, 22.01], [3.28, 0.22, 19.82], [4.87, 7.88, 19.99], [7.96, 4.82, 30.68], [6.41, 6.38, 31.04], [6.48, 6.41, 28.76], [8.04, 4.85, 28.51], [7.96, 4.84, 26.31], [6.39, 6.4, 26.51], [6.44, 6.63, 24.24], [7.94, 5.1, 24.24], [8.13, 4.79, 22.12], [6.54, 6.28, 21.98], [6.52, 6.45, 19.8], [8.13, 4.9, 20.04], [1.73, 4.82, 30.68], [0.17, 6.38, 31.04], [0.25, 6.41, 28.76], [1.81, 4.85, 28.51], [1.72, 4.84, 26.31], [0.16, 6.4, 26.51], [0.37, 6.34, 24.3], [1.98, 4.84, 24.2], [1.7, 4.92, 22.05], [0.23, 6.49, 22.1], [0.27, 6.43, 19.2], [1.8, 4.9, 19.93], [4.85, 4.82, 30.68], [3.29, 6.38, 31.04], [3.36, 6.41, 28.76], [4.92, 4.85, 28.51], [4.84, 4.84, 26.31], [3.27, 6.4, 26.51], [3.55, 6.39, 24.27], [5.12, 4.84, 24.25], [4.89, 4.86, 22.12], [3.34, 6.43, 22.07], [3.41, 6.41, 19.25], [4.91, 4.89, 20.05]], "relaxed_positions_A": [[1.88, 2.72, 7.38], [4.17, 1.92, 7.36], [1.93, 0.41, 8.03], [4.24, 4.27, 8.16], [0.42, 1.89, 9.63], [2.77, 2.77, 9.58], [0.43, 4.25, 10.43], [2.77, 0.45, 10.47], [1.89, 2.8, 11.9], [4.24, 1.91, 11.92], [1.91, 0.43, 12.78], [4.22, 4.22, 12.77], [0.46, 1.87, 14.23], [2.78, 2.75, 14.28], [0.44, 4.23, 15.09], [2.81, 0.45, 15.16], [1.86, 2.76, 16.56], [4.23, 1.88, 16.73], [1.84, 0.43, 17.45], [4.17, 4.22, 17.41], [1.88, 7.4, 7.38], [4.17, 6.6, 7.36], [1.93, 5.09, 8.03], [4.24, 8.95, 8.16], [0.42, 6.57, 9.63], [2.77, 7.45, 9.58], [0.43, 8.93, 10.43], [2.77, 5.13, 10.47], [1.89, 7.47, 11.9], [4.24, 6.59, 11.92], [1.9, 5.11, 12.76], [4.21, 8.9, 12.79], [0.44, 6.56, 14.23], [2.76, 7.45, 14.28], [0.44, 8.93, 15.13], [2.8, 5.13, 15.1], [1.84, 7.46, 16.57], [4.23, 6.58, 16.66], [1.85, 5.09, 17.33], [4.26, 8.94, 17.51], [6.56, 2.72, 7.38], [8.84, 1.92, 7.36], [6.61, 0.41, 8.03], [8.92, 4.27, 8.16], [5.1, 1.89, 9.63], [7.45, 2.77, 9.58], [5.11, 4.25, 10.43], [7.45, 0.45, 10.47], [6.57, 2.8, 11.9], [8.92, 1.91, 11.92], [6.58, 0.43, 12.76], [8.9, 4.22, 12.78], [5.13, 1.87, 14.2], [7.46, 2.78, 14.26], [5.1, 4.23, 15.06], [7.47, 0.47, 15.1], [6.48, 2.83, 16.55], [8.94, 1.89, 16.7], [6.52, 0.53, 17.31], [8.88, 4.21, 17.4], [6.56, 7.4, 7.38], [8.84, 6.6, 7.36], [6.61, 5.09, 8.03], [8.92, 8.95, 8.16], [5.1, 6.57, 9.63], [7.45, 7.45, 9.58], [5.11, 8.93, 10.43], [7.45, 5.13, 10.47], [6.57, 7.47, 11.9], [8.92, 6.59, 11.92], [6.58, 5.1, 12.76], [8.91, 8.9, 12.79], [5.12, 6.55, 14.19], [7.44, 7.46, 14.26], [5.1, 8.94, 15.1], [7.46, 5.14, 15.11], [6.48, 7.5, 16.52], [8.85, 6.59, 16.62], [6.49, 5.24, 17.34], [8.86, 8.93, 17.41], [7.94, 1.98, 30.71], [6.39, 3.55, 31.06], [6.46, 3.57, 28.79], [8.02, 2.02, 28.54], [7.94, 2.01, 26.34], [6.37, 3.57, 26.53], [6.58, 3.5, 24.28], [8.02, 1.75, 24.24], [7.98, 2.13, 22.11], [6.39, 3.6, 21.98], [6.41, 3.65, 19.32], [7.95, 2.03, 19.98], [1.71, 1.98, 30.71], [0.15, 3.55, 31.06], [0.22, 3.57, 28.79], [1.78, 2.02, 28.54], [1.7, 2.01, 26.34], [0.13, 3.57, 26.53], [-0.0, 3.55, 24.24], [1.75, 2.24, 24.25], [1.75, 1.87, 22.15], [0.32, 3.54, 22.02], [0.13, 3.46, 19.78], [1.74, 2.04, 20.01], [4.82, 1.98, 30.71], [3.27, 3.55, 31.06], [3.34, 3.57, 28.79], [4.9, 2.02, 28.54], [4.82, 2.01, 26.34], [3.25, 3.57, 26.53], [3.39, 3.7, 24.26], [4.89, 1.99, 24.22], [4.97, 1.96, 22.04], [3.31, 3.47, 22.02], [3.37, 3.47, 19.81], [4.93, 2.0, 19.92], [7.94, 8.22, 30.71], [6.39, 0.43, 31.06], [6.46, 0.45, 28.79], [8.02, 8.25, 28.54], [7.94, 8.24, 26.34], [6.37, 0.45, 26.53], [6.41, 0.26, 24.34], [8.19, 8.29, 24.14], [7.93, 8.25, 21.95], [6.53, 0.51, 22.16], [6.37, 9.74, 19.89], [8.17, 8.03, 19.85], [1.71, 8.22, 30.71], [0.15, 0.43, 31.06], [0.22, 0.45, 28.79], [1.78, 8.25, 28.54], [1.7, 8.24, 26.34], [0.13, 0.45, 26.53], [0.41, 0.41, 24.29], [1.88, 8.09, 24.12], [1.76, 8.23, 21.91], [0.12, 0.45, 22.07], [0.42, 0.23, 19.86], [1.79, 7.84, 19.85], [4.82, 8.22, 30.71], [3.27, 0.43, 31.06], [3.34, 0.45, 28.79], [4.9, 8.25, 28.54], [4.82, 8.24, 26.34], [3.25, 0.45, 26.53], [3.19, 0.46, 24.27], [4.68, 8.22, 24.13], [4.97, 8.26, 21.92], [3.39, 0.43, 22.07], [3.18, 0.33, 19.86], [4.73, 8.01, 19.8], [7.94, 5.1, 30.71], [6.39, 6.67, 31.06], [6.46, 6.69, 28.79], [8.02, 5.14, 28.54], [7.94, 5.12, 26.34], [6.37, 6.68, 26.53], [6.46, 6.9, 24.29], [7.93, 5.29, 24.23], [8.04, 5.02, 22.12], [6.45, 6.58, 22.08], [6.46, 6.71, 19.89], [8.09, 5.15, 20.05], [1.71, 5.1, 30.71], [0.15, 6.67, 31.06], [0.22, 6.69, 28.79], [1.78, 5.14, 28.54], [1.7, 5.12, 26.34], [0.13, 6.68, 26.53], [0.27, 6.7, 24.35], [1.63, 5.01, 24.22], [1.84, 5.16, 22.1], [0.2, 6.65, 22.13], [0.26, 6.52, 19.15], [1.78, 5.04, 20.0], [4.82, 5.1, 30.71], [3.27, 6.67, 31.06], [3.34, 6.69, 28.79], [4.9, 5.14, 28.54], [4.82, 5.12, 26.34], [3.25, 6.68, 26.53], [3.35, 6.5, 24.29], [5.14, 5.14, 24.26], [4.78, 5.11, 22.16], [3.36, 6.7, 22.04], [3.33, 6.48, 19.19], [4.87, 5.14, 20.06]], "largest_force_eV_per_A": 0.062}, "run_times": ["structure search with the learned potential PET-MAD and D3 (188 atoms): 541 s on 16 vCPUs (AMD EPYC).", "r²SCAN+rVV10 relaxation of a slab in our DFT code, 4 runs (80 to 188 atoms): 135 to 2,035 s each on 16 vCPUs (Intel Xeon).", "r²SCAN+rVV10 single point of a slab in our DFT code (188 atoms): 187 s on 60 vCPUs (AMD EPYC).", "r²SCAN+rVV10 single point of a slab in our DFT code, 2 runs (80 to 108 atoms): 109 to 140 s each on 16 vCPUs (Intel Xeon)."]}